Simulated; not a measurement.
{"material": "amorphous Pr₀.₆La₀.₄O₁.₀₉N₀.₂₇ on 4H-SiC", "family": "amorphous insulators on GaN and silicon carbide", "design": {"channel": "4H-SiC", "host": "Pr", "guest": "La", "share": 0.4, "nitrogen": 0.2}, "what": "one periodic stack of partly crystallised Pr₀.₆La₀.₄O₁.₀₉N₀.₂₇ and 4H-SiC(0001), with two interfaces", "formula": "La15Pr22C120H24N13O48Si120", "method": "Quenched from the melt with the learned potential PET-MAD, and partly relaxed in r²SCAN (our DFT code) with the channel's inner planes held. The barriers use this stack's line-up, HSE06 edges for the channel, and dielectric-dependent PBE0 edges for the vibrating glass. The channel is two mirrored halves, whose backs are capped with hydrogen and face each other across a gap.", "check_against_measurements": {"summary": "Barriers for holes were compared with 18 photoemission values from three groups, mostly of simple oxides on GaN. A change of insulator within one group's values was 0.63 eV off, against 1.03 eV for predicting no change, but among the metal oxides alone it was hardly better than predicting no change. Barriers for electrons failed the same check (1.6 eV off, no better than no change), and oxynitrides, the interface's own dipole and the other properties are unchecked.", "properties": {"barrier for holes": {"bar": "missed, with an error in a change of 0.63 eV, where 0.5 was allowed and predicting no change gives 1.03", "least_change_taken_as_resolved": "0.65 eV"}}, "failed": {"barrier for electrons": "an error in a change of 1.63 eV, against a bar of 0.50 and 1.60 for predicting no change"}}, "known_limit": "Against 12 measured cases on GaN and SiC, ten of this method's conduction edges were within about 0.8 eV, as often high as low. MgO's was about 3 eV too low, and that of an oxide of Al and Ti 1.5 eV too high. So a change in the barrier for electrons between insulators was no better than predicting none. Where our DFT code holds a lanthanide's 4f shell in the core, it uses pslibrary's PAW files with an added f projector. That projector was set by agreement with VASP, so a repeat in VASP isn't wholly independent.", "caveats": ["The learned potential treated Pr as La. DFT has Pr with its 4f shell in the core, so the edges leave out any 4f levels.", "By our own rule, a cell is partly crystallised if its cations' strongest Bragg peak is over half a perfect crystal's. Glassy ones have 0.15 to 0.4 of it, and some lie between.", "The hybrid's gaps of these glasses can miss those of real films by about 2 eV either way. Silica's is 9.9 eV against a measured 8.9 (Afanas'ev and Stesmans, 2000), and MgO's barriers on GaN are 2.3 eV for holes and 0.1 for electrons, against a measured 1.2 and 2.8 (Supardan and colleagues, 2019)."], "quench_ps": 13.8, "partly_crystallised": true, "strongest_bragg_peak_of_the_cations": 0.568, "barriers_ev": {"electrons": -0.813, "holes": 0.993}, "r2scan_gap_at_one_k_point_ev": 0.045, "largest_force_left_ev_angstrom": 0.41, "structure_from_learned_potential": {"lattice_angstrom": [[9.228, 5.328, 0.0], [-9.228, 5.328, 0.0], [0.0, 0.0, 48.418]], "sites_fractional": [["Si", 0.9961, 0.4998, 0.5682], ["Si", 0.17, 0.8346, 0.5689], ["Si", 0.9918, 0.9922, 0.5672], ["Si", 0.1685, 0.3437, 0.5652], ["Si", 0.3457, 0.672, 0.5653], ["Si", 0.3253, 0.1724, 0.5671], ["Si", 0.5013, 0.5003, 0.5611], ["Si", 0.6512, 0.8163, 0.5632], ["Si", 0.5025, 0.0004, 0.5662], ["Si", 0.6553, 0.3293, 0.5703], ["Si", 0.8261, 0.6617, 0.5687], ["Si", 0.8341, 0.1658, 0.5676], ["C", 0.1693, 0.6665, 0.5558], ["C", 0.3328, 0.0036, 0.5554], ["C", 0.1576, 0.1667, 0.5541], ["C", 0.3347, 0.5032, 0.5513], ["C", 0.4986, 0.837, 0.5508], ["C", 0.495, 0.328, 0.5527], ["C", 0.6702, 0.6646, 0.5503], ["C", 0.8255, 0.9931, 0.5548], ["C", 0.668, 0.1688, 0.5548], ["C", 0.8278, 0.4961, 0.5554], ["C", 0.0001, 0.8299, 0.5551], ["C", 0.9972, 0.3346, 0.5538], ["Si", 0.167, 0.6668, 0.5149], ["Si", 0.333, 0.0007, 0.5149], ["Si", 0.165, 0.1664, 0.5144], ["Si", 0.3338, 0.5007, 0.5129], ["Si", 0.4996, 0.8341, 0.5129], ["Si", 0.4997, 0.3324, 0.5138], ["Si", 0.6679, 0.6661, 0.5126], ["Si", 0.8319, 0.9989, 0.5144], ["Si", 0.6673, 0.1678, 0.5149], ["Si", 0.8318, 0.4989, 0.5153], ["Si", 1.0, 0.8324, 0.515], ["Si", 0.9988, 0.3336, 0.5143], ["C", 0.1667, 0.5, 0.5011], ["C", 0.3333, 0.8333, 0.5011], ["C", 0.1667, 1.0, 0.5011], ["C", 0.3333, 0.3333, 0.5011], ["C", 0.5, 0.6667, 0.5011], ["C", 0.5, 0.1667, 0.5011], ["C", 0.6667, 0.5, 0.5011], ["C", 0.8333, 0.8333, 0.5011], ["C", 0.6667, 1.0, 0.5011], ["C", 0.8333, 0.3333, 0.5011], ["C", 0.0, 0.6667, 0.5011], ["C", 0.0, 0.1667, 0.5011], ["Si", 0.1667, 0.5, 0.462], ["Si", 0.3333, 0.8333, 0.462], ["Si", 0.1667, 1.0, 0.462], ["Si", 0.3333, 0.3333, 0.462], ["Si", 0.5, 0.6667, 0.462], ["Si", 0.5, 0.1667, 0.462], ["Si", 0.6667, 0.5, 0.462], ["Si", 0.8333, 0.8333, 0.462], ["Si", 0.6667, 1.0, 0.462], ["Si", 0.8333, 0.3333, 0.462], ["Si", 0.0, 0.6667, 0.462], ["Si", 0.0, 0.1667, 0.462], ["C", 0.1667, 0.6667, 0.449], ["C", 0.3333, 0.0, 0.449], ["C", 0.1667, 0.1667, 0.449], ["C", 0.3333, 0.5, 0.449], ["C", 0.5, 0.8333, 0.449], ["C", 0.5, 0.3333, 0.449], ["C", 0.6667, 0.6667, 0.449], ["C", 0.8333, 0.0, 0.449], ["C", 0.6667, 0.1667, 0.449], ["C", 0.8333, 0.5, 0.449], ["C", 0.0, 0.8333, 0.449], ["C", 0.0, 0.3333, 0.449], ["Si", 0.1667, 0.6667, 0.41], ["Si", 0.3333, 0.0, 0.41], ["Si", 0.1667, 0.1667, 0.41], ["Si", 0.3333, 0.5, 0.41], ["Si", 0.5, 0.8333, 0.41], ["Si", 0.5, 0.3333, 0.41], ["Si", 0.6667, 0.6667, 0.41], ["Si", 0.8333, 0.0, 0.41], ["Si", 0.6667, 0.1667, 0.41], ["Si", 0.8333, 0.5, 0.41], ["Si", 0.0, 0.8333, 0.41], ["Si", 0.0, 0.3333, 0.41], ["C", 1.0, 0.5, 0.3971], ["C", 0.1667, 0.8333, 0.3971], ["C", 0.0, 0.0, 0.3971], ["C", 0.1667, 0.3333, 0.3971], ["C", 0.3333, 0.6667, 0.3971], ["C", 0.3333, 0.1667, 0.3971], ["C", 0.5, 0.5, 0.3971], ["C", 0.6667, 0.8333, 0.3971], ["C", 0.5, 1.0, 0.3971], ["C", 0.6667, 0.3333, 0.3971], ["C", 0.8333, 0.6667, 0.3971], ["C", 0.8333, 0.1667, 0.3971], ["Si", 1.0, 0.5, 0.358], ["Si", 0.1667, 0.8333, 0.358], ["Si", 0.0, 0.0, 0.358], ["Si", 0.1667, 0.3333, 0.358], ["Si", 0.3333, 0.6667, 0.358], ["Si", 0.3333, 0.1667, 0.358], ["Si", 0.5, 0.5, 0.358], ["Si", 0.6667, 0.8333, 0.358], ["Si", 0.5, 1.0, 0.358], ["Si", 0.6667, 0.3333, 0.358], ["Si", 0.8333, 0.6667, 0.358], ["Si", 0.8333, 0.1667, 0.358], ["C", 0.1667, 0.6667, 0.345], ["C", 0.3333, 0.0, 0.345], ["C", 0.1667, 0.1667, 0.345], ["C", 0.3333, 0.5, 0.345], ["C", 0.5, 0.8333, 0.345], ["C", 0.5, 0.3333, 0.345], ["C", 0.6667, 0.6667, 0.345], ["C", 0.8333, 0.0, 0.345], ["C", 0.6667, 0.1667, 0.345], ["C", 0.8333, 0.5, 0.345], ["C", 0.0, 0.8333, 0.345], ["C", 0.0, 0.3333, 0.345], ["H", 0.1667, 0.6667, 0.3229], ["H", 0.3333, 0.0, 0.3229], ["H", 0.1667, 0.1667, 0.3229], ["H", 0.3333, 0.5, 0.3229], ["H", 0.5, 0.8333, 0.3229], ["H", 0.5, 0.3333, 0.3229], ["H", 0.6667, 0.6667, 0.3229], ["H", 0.8333, 0.0, 0.3229], ["H", 0.6667, 0.1667, 0.3229], ["H", 0.8333, 0.5, 0.3229], ["H", 0.0, 0.8333, 0.3229], ["H", 0.0, 0.3333, 0.3229], ["Si", 0.0003, 0.5008, 0.0035], ["Si", 0.1651, 0.8314, 0.9988], ["Si", 0.0069, 0.002, 0.0004], ["Si", 0.17, 0.3348, 0.0001], ["Si", 0.3311, 0.6634, 0.0001], ["Si", 0.3353, 0.17, 0.9996], ["Si", 0.4998, 0.5008, 0.0002], ["Si", 0.6717, 0.8362, 0.9983], ["Si", 0.5027, 0.0013, 0.9971], ["Si", 0.6668, 0.3351, 0.0001], ["Si", 0.8382, 0.6713, 0.9995], ["Si", 0.8374, 0.1716, 0.9969], ["C", 0.1681, 0.6687, 0.0136], ["C", 0.3339, 0.0001, 0.0117], ["C", 0.1696, 0.1693, 0.0135], ["C", 0.3342, 0.5004, 0.0137], ["C", 0.5014, 0.833, 0.0116], ["C", 0.501, 0.3349, 0.0134], ["C", 0.669, 0.6686, 0.0124], ["C", 0.8372, 0.0034, 0.0118], ["C", 0.669, 0.1679, 0.012], ["C", 0.8334, 0.5021, 0.0134], ["C", 0.0027, 0.8345, 0.0134], ["C", 0.0021, 0.3335, 0.0131], ["Si", 0.1669, 0.6672, 0.0523], ["Si", 0.3336, 1.0, 0.051], ["Si", 0.1672, 0.1671, 0.052], ["Si", 0.3336, 0.5001, 0.0522], ["Si", 0.5006, 0.8336, 0.0511], ["Si", 0.4999, 0.3332, 0.052], ["Si", 0.6671, 0.6674, 0.0515], ["Si", 0.8336, 0.0007, 0.0511], ["Si", 0.6669, 0.1663, 0.0511], ["Si", 0.8333, 0.5003, 0.0523], ["Si", 0.0006, 0.8336, 0.052], ["Si", 0.9998, 0.3329, 0.052], ["C", 0.1667, 0.5, 0.0649], ["C", 0.3333, 0.8333, 0.0649], ["C", 0.1667, 1.0, 0.0649], ["C", 0.3333, 0.3333, 0.0649], ["C", 0.5, 0.6667, 0.0649], ["C", 0.5, 0.1667, 0.0649], ["C", 0.6667, 0.5, 0.0649], ["C", 0.8333, 0.8333, 0.0649], ["C", 0.6667, 1.0, 0.0649], ["C", 0.8333, 0.3333, 0.0649], ["C", 0.0, 0.6667, 0.0649], ["C", 0.0, 0.1667, 0.0649], ["Si", 0.1667, 0.5, 0.104], ["Si", 0.3333, 0.8333, 0.104], ["Si", 0.1667, 1.0, 0.104], ["Si", 0.3333, 0.3333, 0.104], ["Si", 0.5, 0.6667, 0.104], ["Si", 0.5, 0.1667, 0.104], ["Si", 0.6667, 0.5, 0.104], ["Si", 0.8333, 0.8333, 0.104], ["Si", 0.6667, 1.0, 0.104], ["Si", 0.8333, 0.3333, 0.104], ["Si", 0.0, 0.6667, 0.104], ["Si", 0.0, 0.1667, 0.104], ["C", 0.1667, 0.6667, 0.117], ["C", 0.3333, 0.0, 0.117], ["C", 0.1667, 0.1667, 0.117], ["C", 0.3333, 0.5, 0.117], ["C", 0.5, 0.8333, 0.117], ["C", 0.5, 0.3333, 0.117], ["C", 0.6667, 0.6667, 0.117], ["C", 0.8333, 0.0, 0.117], ["C", 0.6667, 0.1667, 0.117], ["C", 0.8333, 0.5, 0.117], ["C", 0.0, 0.8333, 0.117], ["C", 0.0, 0.3333, 0.117], ["Si", 0.1667, 0.6667, 0.156], ["Si", 0.3333, 0.0, 0.156], ["Si", 0.1667, 0.1667, 0.156], ["Si", 0.3333, 0.5, 0.156], ["Si", 0.5, 0.8333, 0.156], ["Si", 0.5, 0.3333, 0.156], ["Si", 0.6667, 0.6667, 0.156], ["Si", 0.8333, 0.0, 0.156], ["Si", 0.6667, 0.1667, 0.156], ["Si", 0.8333, 0.5, 0.156], ["Si", 0.0, 0.8333, 0.156], ["Si", 0.0, 0.3333, 0.156], ["C", 1.0, 0.5, 0.1689], ["C", 0.1667, 0.8333, 0.1689], ["C", 0.0, 0.0, 0.1689], ["C", 0.1667, 0.3333, 0.1689], ["C", 0.3333, 0.6667, 0.1689], ["C", 0.3333, 0.1667, 0.1689], ["C", 0.5, 0.5, 0.1689], ["C", 0.6667, 0.8333, 0.1689], ["C", 0.5, 1.0, 0.1689], ["C", 0.6667, 0.3333, 0.1689], ["C", 0.8333, 0.6667, 0.1689], ["C", 0.8333, 0.1667, 0.1689], ["Si", 1.0, 0.5, 0.208], ["Si", 0.1667, 0.8333, 0.208], ["Si", 0.0, 0.0, 0.208], ["Si", 0.1667, 0.3333, 0.208], ["Si", 0.3333, 0.6667, 0.208], ["Si", 0.3333, 0.1667, 0.208], ["Si", 0.5, 0.5, 0.208], ["Si", 0.6667, 0.8333, 0.208], ["Si", 0.5, 1.0, 0.208], ["Si", 0.6667, 0.3333, 0.208], ["Si", 0.8333, 0.6667, 0.208], ["Si", 0.8333, 0.1667, 0.208], ["C", 0.1667, 0.6667, 0.221], ["C", 0.3333, 0.0, 0.221], ["C", 0.1667, 0.1667, 0.221], ["C", 0.3333, 0.5, 0.221], ["C", 0.5, 0.8333, 0.221], ["C", 0.5, 0.3333, 0.221], ["C", 0.6667, 0.6667, 0.221], ["C", 0.8333, 0.0, 0.221], ["C", 0.6667, 0.1667, 0.221], ["C", 0.8333, 0.5, 0.221], ["C", 0.0, 0.8333, 0.221], ["C", 0.0, 0.3333, 0.221], ["H", 0.1667, 0.6667, 0.2431], ["H", 0.3333, 0.0, 0.2431], ["H", 0.1667, 0.1667, 0.2431], ["H", 0.3333, 0.5, 0.2431], ["H", 0.5, 0.8333, 0.2431], ["H", 0.5, 0.3333, 0.2431], ["H", 0.6667, 0.6667, 0.2431], ["H", 0.8333, 0.0, 0.2431], ["H", 0.6667, 0.1667, 0.2431], ["H", 0.8333, 0.5, 0.2431], ["H", 0.0, 0.8333, 0.2431], ["H", 0.0, 0.3333, 0.2431], ["O", 0.0302, 0.7296, 0.8603], ["O", 0.4956, 0.2666, 0.9136], ["O", 0.0002, 0.5029, 0.6027], ["Pr", 0.2519, 0.2359, 0.6896], ["N", 0.3125, 0.9022, 0.7413], ["O", 0.8533, 0.4654, 0.6735], ["O", 0.8228, 0.7941, 0.9065], ["La", 0.6706, 0.9383, 0.6266], ["O", 0.3109, 0.1908, 0.6009], ["Pr", 0.0815, 0.285, 0.8645], ["N", 0.5174, 0.7887, 0.8497], ["O", 0.2626, 0.2375, 0.8572], ["Pr", 0.1289, 0.6772, 0.7606], ["La", 0.4024, 0.9526, 0.6962], ["O", 0.9391, 0.2417, 0.735], ["O", 0.0968, 0.9911, 0.7904], ["N", 0.4838, 0.5741, 0.9085], ["O", 0.3089, 0.644, 0.9667], ["N", 0.5603, 0.3654, 0.774], ["Pr", 0.0738, 0.4681, 0.9407], ["O", 0.9092, 0.5231, 0.7958], ["N", 0.6319, 0.084, 0.6602], ["O", 0.8485, 0.1644, 0.6023], ["Pr", 0.0949, 0.1939, 0.6281], ["La", 0.4801, 0.774, 0.9345], ["Pr", 0.5276, 0.8684, 0.7611], ["O", 0.8468, 0.6747, 0.9662], ["O", 0.3758, 0.0949, 0.824], ["O", 0.1726, 0.3397, 0.9666], ["O", 0.6815, 0.8402, 0.9643], ["N", 0.8527, 0.1892, 0.9617], ["Pr", 0.6498, 0.3734, 0.7021], ["La", 0.7764, 0.0914, 0.698], ["N", 0.5382, 0.6619, 0.7806], ["O", 0.5669, 0.8679, 0.7134], ["O", 0.512, 0.991, 0.6001], ["Pr", 0.3239, 0.3416, 0.9301], ["Pr", 0.0078, 0.7349, 0.9125], ["Pr", 0.4679, 0.6489, 0.6857], ["Pr", 0.292, 0.7671, 0.871], ["N", 0.8837, 0.4912, 0.9162], ["Pr", 0.4905, 0.1549, 0.873], ["O", 0.2191, 0.1935, 0.7402], ["O", 0.9956, 0.2578, 0.6706], ["La", 0.3258, 0.0823, 0.7684], ["O", 0.6341, 0.1715, 0.7245], ["N", 0.6231, 0.3164, 0.6061], ["O", 0.6683, 0.3496, 0.9667], ["La", 0.4199, 0.0993, 0.6286], ["O", 0.1806, 0.8368, 0.6038], ["N", 0.5047, 0.0016, 0.962], ["O", 0.3337, 0.1785, 0.966], ["O", 0.1413, 0.042, 0.6565], ["Pr", 0.7125, 0.0208, 0.8326], ["O", 0.4776, 0.4548, 0.7078], ["Pr", 0.7765, 0.3023, 0.7642], ["O", 0.2268, 0.701, 0.9145], ["Pr", 0.4267, 0.3279, 0.8193], ["La", 0.9856, 0.7998, 0.6307], ["O", 0.1848, 0.3806, 0.5985], ["O", 0.2556, 0.9692, 0.8832], ["O", 0.5175, 0.9968, 0.9023], ["O", 0.2684, 0.694, 0.6735], ["O", 0.7475, 0.0732, 0.7846], ["La", 0.224, 0.5898, 0.6276], ["La", 0.0302, 0.1547, 0.7716], ["O", 0.7501, 0.2334, 0.8533], ["Pr", 0.3549, 0.6131, 0.816], ["N", 0.8037, 0.6582, 0.6038], ["La", 0.559, 0.5303, 0.6202], ["Pr", 0.6898, 0.2102, 0.933], ["Pr", 0.8987, 0.4956, 0.8446], ["La", 0.6374, 0.6787, 0.8722], ["O", 0.3207, 0.4402, 0.655], ["O", 0.2368, 0.3504, 0.7946], ["O", 0.6592, 0.5178, 0.8354], ["Pr", 0.1209, 0.9758, 0.8414], ["O", 0.4924, 0.4981, 0.9667], ["O", 0.9358, 0.0492, 0.8454], ["O", 0.9045, 0.5008, 0.7338], ["O", 0.1553, 0.8159, 0.9653], ["O", 0.0258, 0.0022, 0.9669], ["La", 0.8102, 0.3297, 0.6329], ["Pr", 0.0487, 0.4648, 0.701], ["O", 0.4304, 0.1851, 0.6813], ["O", 0.2365, 0.5635, 0.7358], ["Pr", 0.6762, 0.5363, 0.9355], ["O", 0.143, 0.5215, 0.8496], ["N", 0.4222, 0.6914, 0.6005], ["Pr", 0.3826, 0.4579, 0.7521], ["O", 0.9801, 0.9812, 0.6019], ["O", 0.0739, 0.2664, 0.9112], ["La", 0.7263, 0.6004, 0.7881], ["O", 0.6513, 0.7431, 0.655], ["La", 0.8985, 0.0249, 0.9359], ["N", 0.5737, 0.7392, 0.5959], ["O", 0.3161, 0.7654, 0.7922], ["La", 0.3217, 0.9975, 0.9373]]}, "structure_after_r2scan": {"lattice_angstrom": [[9.228, 5.328, 0.0], [-9.228, 5.328, 0.0], [0.0, 0.0, 48.418]], "sites_fractional": [["Si", 0.9961, 0.499, 0.5673], ["Si", 0.1711, 0.8339, 0.5682], ["Si", 0.9945, 0.995, 0.567], ["Si", 0.1697, 0.3435, 0.5657], ["Si", 0.3458, 0.671, 0.5648], ["Si", 0.3254, 0.1709, 0.5668], ["Si", 0.5017, 0.4995, 0.5628], ["Si", 0.6524, 0.8175, 0.5632], ["Si", 0.5024, 0.0005, 0.5657], ["Si", 0.6546, 0.3287, 0.5698], ["Si", 0.8279, 0.6636, 0.5682], ["Si", 0.834, 0.1646, 0.5674], ["C", 0.1691, 0.6658, 0.5553], ["C", 0.3331, 0.0028, 0.5548], ["C", 0.1589, 0.1675, 0.5538], ["C", 0.3352, 0.5025, 0.5515], ["C", 0.4991, 0.8368, 0.5506], ["C", 0.4947, 0.3274, 0.5524], ["C", 0.6706, 0.665, 0.5505], ["C", 0.827, 0.9935, 0.5545], ["C", 0.6685, 0.1686, 0.5545], ["C", 0.8281, 0.4966, 0.5551], ["C", 0.0014, 0.8312, 0.5549], ["C", 0.9982, 0.3338, 0.5538], ["Si", 0.1673, 0.6666, 0.5147], ["Si", 0.3332, 0.0009, 0.5148], ["Si", 0.1651, 0.1667, 0.5144], ["Si", 0.3339, 0.5004, 0.5132], ["Si", 0.4997, 0.8341, 0.5129], ["Si", 0.4995, 0.3323, 0.514], ["Si", 0.668, 0.6661, 0.5129], ["Si", 0.8318, 0.9985, 0.5145], ["Si", 0.6674, 0.1679, 0.5149], ["Si", 0.8316, 0.4988, 0.5152], ["Si", 0.0002, 0.8325, 0.515], ["Si", 0.999, 0.3332, 0.5144], ["C", 0.1667, 0.5, 0.5011], ["C", 0.3333, 0.8333, 0.5011], ["C", 0.1667, 1.0, 0.5011], ["C", 0.3333, 0.3333, 0.5011], ["C", 0.5, 0.6667, 0.5011], ["C", 0.5, 0.1667, 0.5011], ["C", 0.6667, 0.5, 0.5011], ["C", 0.8333, 0.8333, 0.5011], ["C", 0.6667, 1.0, 0.5011], ["C", 0.8333, 0.3333, 0.5011], ["C", 0.0, 0.6667, 0.5011], ["C", 0.0, 0.1667, 0.5011], ["Si", 0.1667, 0.5, 0.462], ["Si", 0.3333, 0.8333, 0.462], ["Si", 0.1667, 1.0, 0.462], ["Si", 0.3333, 0.3333, 0.462], ["Si", 0.5, 0.6667, 0.462], ["Si", 0.5, 0.1667, 0.462], ["Si", 0.6667, 0.5, 0.462], ["Si", 0.8333, 0.8333, 0.462], ["Si", 0.6667, 1.0, 0.462], ["Si", 0.8333, 0.3333, 0.462], ["Si", 0.0, 0.6667, 0.462], ["Si", 0.0, 0.1667, 0.462], ["C", 0.1667, 0.6667, 0.449], ["C", 0.3333, 0.0, 0.449], ["C", 0.1667, 0.1667, 0.449], ["C", 0.3333, 0.5, 0.449], ["C", 0.5, 0.8333, 0.449], ["C", 0.5, 0.3333, 0.449], ["C", 0.6667, 0.6667, 0.449], ["C", 0.8333, 0.0, 0.449], ["C", 0.6667, 0.1667, 0.449], ["C", 0.8333, 0.5, 0.449], ["C", 0.0, 0.8333, 0.449], ["C", 0.0, 0.3333, 0.449], ["Si", 0.1667, 0.6667, 0.41], ["Si", 0.3333, 0.0, 0.41], ["Si", 0.1667, 0.1667, 0.41], ["Si", 0.3333, 0.5, 0.41], ["Si", 0.5, 0.8333, 0.41], ["Si", 0.5, 0.3333, 0.41], ["Si", 0.6667, 0.6667, 0.41], ["Si", 0.8333, 0.0, 0.41], ["Si", 0.6667, 0.1667, 0.41], ["Si", 0.8333, 0.5, 0.41], ["Si", 0.0, 0.8333, 0.41], ["Si", 0.0, 0.3333, 0.41], ["C", 1.0, 0.5, 0.3971], ["C", 0.1667, 0.8333, 0.3971], ["C", 0.0, 0.0, 0.3971], ["C", 0.1667, 0.3333, 0.3971], ["C", 0.3333, 0.6667, 0.3971], ["C", 0.3333, 0.1667, 0.3971], ["C", 0.5, 0.5, 0.3971], ["C", 0.6667, 0.8333, 0.3971], ["C", 0.5, 1.0, 0.3971], ["C", 0.6667, 0.3333, 0.3971], ["C", 0.8333, 0.6667, 0.3971], ["C", 0.8333, 0.1667, 0.3971], ["Si", 1.0, 0.5, 0.358], ["Si", 0.1667, 0.8333, 0.358], ["Si", 0.0, 0.0, 0.358], ["Si", 0.1667, 0.3333, 0.358], ["Si", 0.3333, 0.6667, 0.358], ["Si", 0.3333, 0.1667, 0.358], ["Si", 0.5, 0.5, 0.358], ["Si", 0.6667, 0.8333, 0.358], ["Si", 0.5, 1.0, 0.358], ["Si", 0.6667, 0.3333, 0.358], ["Si", 0.8333, 0.6667, 0.358], ["Si", 0.8333, 0.1667, 0.358], ["C", 0.1667, 0.6667, 0.345], ["C", 0.3333, 0.0, 0.345], ["C", 0.1667, 0.1667, 0.345], ["C", 0.3333, 0.5, 0.345], ["C", 0.5, 0.8333, 0.345], ["C", 0.5, 0.3333, 0.345], ["C", 0.6667, 0.6667, 0.345], ["C", 0.8333, 0.0, 0.345], ["C", 0.6667, 0.1667, 0.345], ["C", 0.8333, 0.5, 0.345], ["C", 0.0, 0.8333, 0.345], ["C", 0.0, 0.3333, 0.345], ["H", 0.1667, 0.6667, 0.3229], ["H", 0.3333, 0.0, 0.3229], ["H", 0.1667, 0.1667, 0.3229], ["H", 0.3333, 0.5, 0.3229], ["H", 0.5, 0.8333, 0.3229], ["H", 0.5, 0.3333, 0.3229], ["H", 0.6667, 0.6667, 0.3229], ["H", 0.8333, 0.0, 0.3229], ["H", 0.6667, 0.1667, 0.3229], ["H", 0.8333, 0.5, 0.3229], ["H", 0.0, 0.8333, 0.3229], ["H", 0.0, 0.3333, 0.3229], ["Si", 0.9992, 0.5004, 0.0055], ["Si", 0.1652, 0.8324, 0.9995], ["Si", 0.0057, 0.0006, 0.0002], ["Si", 0.169, 0.3336, 0.0005], ["Si", 0.3297, 0.6618, 0.0], ["Si", 0.3338, 0.1695, 0.0], ["Si", 0.4986, 0.5005, 0.0004], ["Si", 0.6708, 0.8352, 0.9982], ["Si", 0.5022, 0.0008, 0.9971], ["Si", 0.6642, 0.3351, 0.0003], ["Si", 0.8374, 0.6704, 0.9995], ["Si", 0.8372, 0.1722, 0.997], ["C", 0.1676, 0.6685, 0.0134], ["C", 0.3339, 0.0001, 0.0117], ["C", 0.1676, 0.1676, 0.0134], ["C", 0.3333, 0.4999, 0.0137], ["C", 0.5004, 0.832, 0.0112], ["C", 0.4993, 0.3347, 0.0135], ["C", 0.6688, 0.668, 0.012], ["C", 0.8365, 0.003, 0.0113], ["C", 0.6685, 0.1683, 0.0116], ["C", 0.8322, 0.5016, 0.0132], ["C", 0.0016, 0.8337, 0.0133], ["C", 0.0013, 0.3332, 0.0131], ["Si", 0.167, 0.6672, 0.0526], ["Si", 0.3336, 0.0002, 0.0512], ["Si", 0.167, 0.1667, 0.0521], ["Si", 0.3337, 0.4999, 0.0522], ["Si", 0.5003, 0.8331, 0.051], ["Si", 0.4993, 0.333, 0.0521], ["Si", 0.667, 0.6673, 0.0514], ["Si", 0.8334, 0.0005, 0.0511], ["Si", 0.6665, 0.1661, 0.0511], ["Si", 0.8329, 0.5002, 0.0525], ["Si", 0.0002, 0.8337, 0.052], ["Si", 0.9998, 0.3328, 0.0524], ["C", 0.1667, 0.5, 0.0649], ["C", 0.3333, 0.8333, 0.0649], ["C", 0.1667, 1.0, 0.0649], ["C", 0.3333, 0.3333, 0.0649], ["C", 0.5, 0.6667, 0.0649], ["C", 0.5, 0.1667, 0.0649], ["C", 0.6667, 0.5, 0.0649], ["C", 0.8333, 0.8333, 0.0649], ["C", 0.6667, 1.0, 0.0649], ["C", 0.8333, 0.3333, 0.0649], ["C", 0.0, 0.6667, 0.0649], ["C", 0.0, 0.1667, 0.0649], ["Si", 0.1667, 0.5, 0.104], ["Si", 0.3333, 0.8333, 0.104], ["Si", 0.1667, 1.0, 0.104], ["Si", 0.3333, 0.3333, 0.104], ["Si", 0.5, 0.6667, 0.104], ["Si", 0.5, 0.1667, 0.104], ["Si", 0.6667, 0.5, 0.104], ["Si", 0.8333, 0.8333, 0.104], ["Si", 0.6667, 1.0, 0.104], ["Si", 0.8333, 0.3333, 0.104], ["Si", 0.0, 0.6667, 0.104], ["Si", 0.0, 0.1667, 0.104], ["C", 0.1667, 0.6667, 0.117], ["C", 0.3333, 0.0, 0.117], ["C", 0.1667, 0.1667, 0.117], ["C", 0.3333, 0.5, 0.117], ["C", 0.5, 0.8333, 0.117], ["C", 0.5, 0.3333, 0.117], ["C", 0.6667, 0.6667, 0.117], ["C", 0.8333, 0.0, 0.117], ["C", 0.6667, 0.1667, 0.117], ["C", 0.8333, 0.5, 0.117], ["C", 0.0, 0.8333, 0.117], ["C", 0.0, 0.3333, 0.117], ["Si", 0.1667, 0.6667, 0.156], ["Si", 0.3333, 0.0, 0.156], ["Si", 0.1667, 0.1667, 0.156], ["Si", 0.3333, 0.5, 0.156], ["Si", 0.5, 0.8333, 0.156], ["Si", 0.5, 0.3333, 0.156], ["Si", 0.6667, 0.6667, 0.156], ["Si", 0.8333, 0.0, 0.156], ["Si", 0.6667, 0.1667, 0.156], ["Si", 0.8333, 0.5, 0.156], ["Si", 0.0, 0.8333, 0.156], ["Si", 0.0, 0.3333, 0.156], ["C", 1.0, 0.5, 0.1689], ["C", 0.1667, 0.8333, 0.1689], ["C", 0.0, 0.0, 0.1689], ["C", 0.1667, 0.3333, 0.1689], ["C", 0.3333, 0.6667, 0.1689], ["C", 0.3333, 0.1667, 0.1689], ["C", 0.5, 0.5, 0.1689], ["C", 0.6667, 0.8333, 0.1689], ["C", 0.5, 1.0, 0.1689], ["C", 0.6667, 0.3333, 0.1689], ["C", 0.8333, 0.6667, 0.1689], ["C", 0.8333, 0.1667, 0.1689], ["Si", 1.0, 0.5, 0.208], ["Si", 0.1667, 0.8333, 0.208], ["Si", 0.0, 0.0, 0.208], ["Si", 0.1667, 0.3333, 0.208], ["Si", 0.3333, 0.6667, 0.208], ["Si", 0.3333, 0.1667, 0.208], ["Si", 0.5, 0.5, 0.208], ["Si", 0.6667, 0.8333, 0.208], ["Si", 0.5, 1.0, 0.208], ["Si", 0.6667, 0.3333, 0.208], ["Si", 0.8333, 0.6667, 0.208], ["Si", 0.8333, 0.1667, 0.208], ["C", 0.1667, 0.6667, 0.221], ["C", 0.3333, 0.0, 0.221], ["C", 0.1667, 0.1667, 0.221], ["C", 0.3333, 0.5, 0.221], ["C", 0.5, 0.8333, 0.221], ["C", 0.5, 0.3333, 0.221], ["C", 0.6667, 0.6667, 0.221], ["C", 0.8333, 0.0, 0.221], ["C", 0.6667, 0.1667, 0.221], ["C", 0.8333, 0.5, 0.221], ["C", 0.0, 0.8333, 0.221], ["C", 0.0, 0.3333, 0.221], ["H", 0.1667, 0.6667, 0.2431], ["H", 0.3333, 0.0, 0.2431], ["H", 0.1667, 0.1667, 0.2431], ["H", 0.3333, 0.5, 0.2431], ["H", 0.5, 0.8333, 0.2431], ["H", 0.5, 0.3333, 0.2431], ["H", 0.6667, 0.6667, 0.2431], ["H", 0.8333, 0.0, 0.2431], ["H", 0.6667, 0.1667, 0.2431], ["H", 0.8333, 0.5, 0.2431], ["H", 0.0, 0.8333, 0.2431], ["H", 0.0, 0.3333, 0.2431], ["O", 0.0555, 0.7547, 0.8503], ["O", 0.5, 0.2779, 0.9162], ["O", 0.0006, 0.5024, 0.6018], ["Pr", 0.2318, 0.2124, 0.6947], ["N", 0.2361, 0.8639, 0.736], ["O", 0.8359, 0.4375, 0.6741], ["O", 0.8196, 0.7844, 0.9078], ["La", 0.6546, 0.9316, 0.6277], ["O", 0.3062, 0.1814, 0.6006], ["Pr", 0.1463, 0.3272, 0.8642], ["N", 0.5349, 0.8136, 0.8476], ["O", 0.3132, 0.2573, 0.858], ["Pr", 0.1348, 0.6389, 0.7563], ["La", 0.3621, 0.9163, 0.6947], ["O", 0.9594, 0.2009, 0.7281], ["O", 0.0424, 0.9701, 0.7888], ["N", 0.4731, 0.5724, 0.9065], ["O", 0.3037, 0.641, 0.9664], ["N", 0.5994, 0.4059, 0.7738], ["Pr", 0.0799, 0.4642, 0.9391], ["O", 0.9313, 0.5352, 0.7929], ["N", 0.6003, 0.0669, 0.662], ["O", 0.8463, 0.161, 0.6018], ["Pr", 0.0794, 0.193, 0.6297], ["La", 0.4769, 0.7744, 0.9353], ["Pr", 0.5513, 0.8904, 0.7606], ["O", 0.848, 0.6738, 0.9658], ["O", 0.3447, 0.079, 0.8178], ["O", 0.1678, 0.336, 0.967], ["O", 0.6803, 0.8395, 0.9638], ["N", 0.8573, 0.1932, 0.9616], ["Pr", 0.6285, 0.3334, 0.7006], ["La", 0.7479, 0.0595, 0.6964], ["N", 0.5732, 0.694, 0.7769], ["O", 0.5315, 0.843, 0.7134], ["O", 0.5098, 0.9933, 0.5997], ["Pr", 0.321, 0.3404, 0.9326], ["Pr", 0.0045, 0.7342, 0.9249], ["Pr", 0.4303, 0.6172, 0.6888], ["Pr", 0.2825, 0.7796, 0.8704], ["N", 0.8792, 0.488, 0.9196], ["Pr", 0.4834, 0.1707, 0.875], ["O", 0.23, 0.193, 0.7454], ["O", 0.9311, 0.217, 0.6641], ["La", 0.2721, 0.0249, 0.7698], ["O", 0.6257, 0.1521, 0.7288], ["N", 0.6228, 0.3163, 0.6055], ["O", 0.6625, 0.3527, 0.9671], ["La", 0.4212, 0.1037, 0.6287], ["O", 0.1824, 0.8342, 0.603], ["N", 0.5062, 0.0009, 0.9618], ["O", 0.3307, 0.1772, 0.9663], ["O", 0.1118, 0.0336, 0.659], ["Pr", 0.7252, 0.057, 0.8341], ["O", 0.4737, 0.4354, 0.7076], ["Pr", 0.7618, 0.3153, 0.7668], ["O", 0.2221, 0.7097, 0.9144], ["Pr", 0.4759, 0.3334, 0.8176], ["La", 0.997, 0.8136, 0.63], ["O", 0.1855, 0.3789, 0.5993], ["O", 0.252, 0.9794, 0.8831], ["O", 0.5288, 0.0142, 0.9015], ["O", 0.2445, 0.6773, 0.6728], ["O", 0.7566, 0.0938, 0.786], ["La", 0.2223, 0.5971, 0.6259], ["La", 0.0313, 0.1687, 0.7708], ["O", 0.6931, 0.2575, 0.8426], ["Pr", 0.3864, 0.6421, 0.814], ["N", 0.8082, 0.6623, 0.6037], ["La", 0.5773, 0.5404, 0.6211], ["Pr", 0.6957, 0.2218, 0.9343], ["Pr", 0.9167, 0.5166, 0.84], ["La", 0.6411, 0.6905, 0.8727], ["O", 0.2432, 0.3993, 0.6653], ["O", 0.2952, 0.3834, 0.7988], ["O", 0.6912, 0.563, 0.8323], ["Pr", 0.1269, 0.997, 0.8418], ["O", 0.4902, 0.5005, 0.9666], ["O", 0.9646, 0.1141, 0.8446], ["O", 0.913, 0.4651, 0.733], ["O", 0.1573, 0.8181, 0.9657], ["O", 0.0216, 0.997, 0.9662], ["La", 0.8117, 0.3287, 0.6313], ["Pr", 0.0351, 0.4218, 0.6968], ["O", 0.4057, 0.1632, 0.6812], ["O", 0.2422, 0.527, 0.7312], ["Pr", 0.6673, 0.5333, 0.9352], ["O", 0.1586, 0.539, 0.8462], ["N", 0.4222, 0.694, 0.6], ["Pr", 0.4157, 0.4568, 0.7542], ["O", 0.9865, 0.9869, 0.6014], ["O", 0.0903, 0.2829, 0.9102], ["La", 0.7681, 0.6607, 0.7888], ["O", 0.6081, 0.7268, 0.6561], ["La", 0.8946, 0.0275, 0.9365], ["N", 0.5718, 0.739, 0.5958], ["O", 0.3391, 0.782, 0.7864], ["La", 0.3312, 0.0049, 0.9378]]}, "definitions": "The barrier for holes is the channel's valence edge less the insulator's, and that for electrons is the insulator's conduction edge less the channel's. By our own rule, the glass's valence edge passes over one filled level for every 20 anions, which in oxides usually puts it 0.2 to 0.7 eV under the highest, and with nitrogen can put it further. Its conduction edge passes over up to as many empty levels that are spread over fewer than ten atoms.", "run_times": ["r²SCAN and HSE06 on the channel's crystal in our DFT code (8 atoms): 8 s on 16 vCPUs (Intel Xeon).", "melt, quench and vibrations of the glass with PET-MAD, 6 runs (90 atoms): 618 to 2,422 s each on 4 vCPUs (AMD EPYC, Intel Xeon).", "r²SCAN relaxation of the glass in our DFT code, 6 runs (90 atoms): 426 to 1,039 s each on 16 vCPUs (Intel Xeon).", "levels of the glass in our DFT code, once with HSE06 and twice with dielectric-dependent PBE0, 6 runs (90 atoms): 264 to 1,221 s each on 16 vCPUs (AMD EPYC, Intel Xeon).", "melt and quench of the insulator on the channel with PET-MAD, 10 runs (266 atoms): 526 to 1,478 s each on 16 vCPUs (AMD EPYC, Intel Xeon).", "r²SCAN relaxation of the stack in our DFT code, 10 runs (362 atoms): 321 to 857 s each on 16 vCPUs (AMD EPYC, Intel Xeon)."]}